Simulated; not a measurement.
{"formula": "Zr2MnSi2", "space_group": "P4/mbm", "property": "plasma frequency and Fermi velocity", "method": {"name": "r²SCAN", "program": "The DFT code and BoltzTraP2 26.3.1", "known_error": "In our tests on 28 metals, its plasma frequencies missed the measured ones by 13% in the median and were mostly too high, most of all in the magnets Fe and FeSn, at 1.7 and 2.6 times the measured."}, "notes": ["BoltzTraP2 interpolated the bands from 130 irreducible k-points. The sums over the Fermi surface are at 300 K, without spin–orbit coupling. The plasma frequency is Drude's, unscreened. All electrons are taken to have one mean free path λ, which isn't calculated. Correlations that make electrons heavier are left out.", "These are the figures of the magnetic order that is given, and can change much with that order.", "The remaining notes are on the crystal's structure and ground state.", "r²SCAN can give a metal moments that are too large, or that the real one lacks, and can choose the wrong order."], "caution": "The crystal's structure or ground state is in some doubt; see the notes after the results.", "values": {"plasma_frequency_eV": 2.78, "rms_fermi_velocity_1e5_m_per_s": 3.08, "resistivity_times_mean_free_path_1e-16_ohm_m2": 21.1, "lowest_plasma_frequency_eV": 2.34, "highest_plasma_frequency_eV": 2.97, "resistivity_times_mean_free_path_along_best_axis_1e-16_ohm_m2": 18.4, "resistivity_times_mean_free_path_along_worst_axis_1e-16_ohm_m2": 29.8, "spin_polarisation_of_current_percent": -7}, "structure": {"cell": {"a": 6.608, "c": 3.91}, "sites": [["Zr", "4g", 0.1742, 0.6742, 0], ["Mn", "2b", 0, 0, 0.5], ["Si", "4h", 0.3721, 0.8721, 0.5]], "relaxed_in": "r²SCAN", "starting_structure": "a calculated one from the Alexandria database"}, "ground_state": {"method": "r²SCAN", "program": "dft", "energy_above_hull_meV_per_atom": 70, "magnetic_order": "ferromagnetic"}, "notes_on_the_results": {"notes": ["The plasma frequency is 2.97 eV in the ab plane and 2.34 along c, with a root mean square of 2.78.", "The resistivity times λ is 18.4 × 10⁻¹⁶ Ω m² in the ab plane and 29.8 along c, with a harmonic mean of 21.1.", "The mean plasma frequency is 1.90 eV for the majority spin and 2.03 eV for the minority spin, which add in squares. In these sums the two spins have 0.17 and 0.36 states per eV and atom, with root-mean-square velocities of 3.72 and 2.73 × 10⁵ m/s. With one relaxation time, the current's spin polarisation is 7%, in favour of the minority spin.", "The remaining notes are on the crystal's structure and ground state.", "Another structure of this formula, one built by analogy with a form of Zr₂CoSi₂, in space group C2/m, lies 25 meV per atom below the crystal."]}, "run_times": {"this_property": ["r²SCAN single point with band energies, 3 runs (10 atoms, 504 k-points, spin-polarised): from 13 s (bands at 130 k-points) to 30 s (bands at 320 k-points) on 16 vCPUs (Intel Xeon), summing to 66 s.", "BoltzTraP2, band interpolation and Boltzmann transport, 2 runs (10 atoms, 11 bands): 3 s (54 irreducible k-points) and 3 s (130 irreducible k-points) on 4 vCPUs (Intel Xeon).", "Together these used 18 vCPU-minutes."]}}